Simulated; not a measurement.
{"formula": "Pd4PtBi", "space_group": "C2/m", "property": "relaxed structure and formation energy", "method": {"name": "r²SCAN", "program": "dft", "known_error": "On alloys and other crystals with few anions or none in our tests, it missed measured formation enthalpies by 0.05 eV per atom and volumes by 1.5% on average. Its competing phases and elements may have used one too. Put on one zero, their energies agreed within 0.13 meV per atom in nine of ten, but about one magnetic run in fifty ended in another state."}, "notes": ["A learned potential took the relaxation's first steps, and DFT finished it. No distortion of lower symmetry was looked for, except any that an order of spins or orbitals brings, so the crystal may be unstable against one.", "The values with spin–orbit coupling rest on a further run, with no atom moved. All the others leave it out. In our tests on four compounds of Pb, formation energies lay 0.12 eV per atom below measured enthalpies on average without the coupling, and 0.03 below with it.", "The hull is built from a list of measured and predicted phases of these elements, in the same method. Most of those were relaxed by a learned potential and then loosely by DFT, which in a few left the potential's cell as it was.", "In our tests the cohesive energies of 22 transition metals missed by 0.4 eV per atom on average, and a compound carries its elements' errors in proportion.", "Without spin–orbit coupling, which lowers free atoms of Tl, Pb, Bi and Po, the cohesive energy is too high.", "The states at the Fermi level are averaged over about 0.1 eV.", "A label such as Pd1 counts that element's sites, in the structure's order.", "Our list of phases has no other structure of this formula, so none was compared."], "values": {"formation_energy_eV_per_atom": -0.165, "energy_above_hull_meV_per_atom": 13, "cohesive_energy_eV_per_atom": 4.23, "band_gap_eV": 0.0, "states_at_fermi_level_per_eV_per_atom": 0.52, "unenhanced_sommerfeld_coefficient_mJ_per_K2_per_mol_of_atoms": 1.23, "density_g_per_cm3": 13.96, "volume_Å3_per_atom": 16.45, "magnetic_order": "none", "formation_energy_with_spin_orbit_eV_per_atom": -0.116, "band_gap_with_spin_orbit_eV": 0.0, "states_at_fermi_level_with_spin_orbit_per_eV_per_atom": 0.57, "dimensions_of_bonding": 3, "is_polar": false, "nearest_neighbours_Å": {"Pd–Pd": 2.82, "Pd–Pt": 2.83, "Pd–Bi": 2.85}, "neighbours": {"Pd1": "7 Pd at 2.82 to 2.94 Å, 3 Pt (1 at 2.83 and 2 at 2.88 Å) and 2 Bi at 2.86 Å [cuboctahedron]", "Pd2": "7 Pd (3 at 2.83, 2 at 2.87 and 2 at 2.88 Å), 2 Pt at 2.83 Å and 3 Bi (2 at 2.85 and 1 at 2.88 Å) [cuboctahedron]", "Pt": "10 Pd (6 at 2.83 and 4 at 2.88 Å) and 2 Bi at 2.87 Å [cuboctahedron]", "Bi": "10 Pd (4 at 2.85, 4 at 2.86 and 2 at 2.88 Å) and 2 Pt at 2.87 Å [cuboctahedron]"}, "lowest_mixture_of_other_formulas": [{"formula": "Pd3Bi", "space_group": "Pmma", "share_of_atoms": 0.444, "formation_energy_eV_per_atom": -0.239, "structure_is_from": "the Materials Project"}, {"formula": "Pd5Bi", "space_group": "C2/m", "share_of_atoms": 0.333, "formation_energy_eV_per_atom": -0.195, "structure_is_from": "Alexandria"}, {"formula": "PdPt3", "space_group": "Cmmm", "share_of_atoms": 0.222, "formation_energy_eV_per_atom": -0.03, "structure_is_from": "Alexandria"}], "energy_above_that_mixture_meV_per_atom": 13}, "structure": {"cell": {"a": 4.948, "b": 8.597, "c": 4.896, "beta": 108.59}, "sites": [["Pd", "4g", 0, 0.3288, 0], ["Pd", "4h", 0, 0.1647, 0.5], ["Pt", "2a", 0, 0, 0], ["Bi", "2d", 0, 0.5, 0.5]], "relaxed_in": "r²SCAN", "before_relaxation": {"source": "a calculated one from the Alexandria database", "space_group": "C2/m", "cell": {"a": 4.983, "b": 8.698, "c": 4.928, "beta": 108}, "sites": [["Pd", "4g", 0, 0.3283, 0], ["Pd", "4h", 0, 0.1644, 0.5], ["Pt", "2a", 0, 0, 0], ["Bi", "2d", 0, 0.5, 0.5]]}}, "notes_on_the_results": {"notes": ["The formation energy is relative to fcc Pd (ferromagnetic in r²SCAN, unlike the real metal; the moments lower it by about 10 meV per atom), fcc Pt and rhombohedral Bi.", "The relaxed crystal is itself among the listed phases, one from Alexandria.", "No lower state came from starting with parallel or opposed spins."]}, "run_times": {"relaxation_and_ground_state": ["The learned potential PET-MAD, first guess at the structure, which DFT may not use (6 atoms): 16 s on 4 vCPUs (AMD EPYC).", "r²SCAN single point, 6 runs (6 atoms): from 10 s (288 k-points, light settings) to 30 s (10×10×10 k-mesh) on 4 vCPUs (AMD EPYC), summing to 1.8 min.", "r²SCAN single point, 4 runs (12 atoms, 144 k-points, spin-polarised, light settings): 9 to 19 s each on 16 vCPUs (AMD EPYC), summing to 63 s.", "r²SCAN relaxation (6 atoms, 448 k-points, 5 steps): 13 s on 16 vCPUs (AMD EPYC).", "r²SCAN single point with band energies (6 atoms, 8×8×8 k-mesh, bands at 674 k-points): 15 s on 16 vCPUs (AMD EPYC).", "r²SCAN single point with density of states (6 atoms, 192 k-points, 1,536-point k-mesh for the density of states): 11 s on 16 vCPUs (AMD EPYC).", "r²SCAN+SOC single point with density of states (6 atoms, 192 k-points, 1,536-point k-mesh for the density of states): 45 s on 16 vCPUs (AMD EPYC).", "Together these used 47 vCPU-minutes."]}}